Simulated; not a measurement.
{"formula": "Ca2AgGe2", "space_group": "P4/mbm", "property": "electric field gradients and quadrupole couplings", "method": {"name": "r²SCAN", "program": "dft", "known_error": "In our tests on 74 crystals, 83 quadrupole couplings of various elements lay typically 10% from the measured ones, and within 25% four times in five, though small ones can be far off."}, "notes": ["The gradients are for atoms at rest. Vzz is the tensor's principal value of largest size. A coupling is the size of eQVzz/h, for the isotope's tabulated quadrupole moment Q (Stone, IAEA, INDC(NDS)-0833, 2021)."], "caution": "Some of these results are doubtful; see the notes after them.", "values": {"sites": {"Ca": {"Vzz_1e21_V_per_m2": 2.36, "asymmetry": 0.04, "Vzz_axis": "at right angles to c", "isotope": "43Ca", "quadrupole_coupling_size_MHz": 2.33, "highest_NQR_line_MHz": 0.499}, "Ag": {"Vzz_1e21_V_per_m2": 12.9, "asymmetry": 0.0}, "Ge": {"Vzz_1e21_V_per_m2": -13.2, "asymmetry": 0.13, "isotope": "73Ge", "quadrupole_coupling_size_MHz": 62.6, "highest_NQR_line_MHz": 10.4}}}, "structure": {"cell": {"a": 7.161, "c": 4.48}, "sites": [["Ca", "4g", 0.1702, 0.6702, 0], ["Ag", "2b", 0, 0, 0.5], ["Ge", "4h", 0.3707, 0.8707, 0.5]], "relaxed_in": "r²SCAN", "starting_structure": "a calculated one from the Alexandria database"}, "ground_state": {"method": "r²SCAN", "program": "dft", "energy_above_hull_meV_per_atom": 88, "magnetic_order": "none"}, "notes_on_the_results": {"notes": ["Among the atoms of Ca, Vzz lies along 2 different directions.", "At Ag and Ge, a coarser mesh of k-points may change the gradient by up to a quarter, or by 0.04 × 10²¹ V/m² where it is small.", "The remaining notes are on the crystal's structure and ground state.", "Another structure of this formula, one from Alexandria in space group C2/m, lies 78 meV per atom below the crystal."]}, "run_times": {"this_property": ["r²SCAN single point with electric field gradients (10 atoms, 1,664 k-points): 8 s on 16 vCPUs (AMD EPYC).", "r²SCAN single point with electric field gradients (10 atoms, 800 k-points): 34 s on 4 vCPUs (Intel Xeon).", "Together these used 4.4 vCPU-minutes."]}}